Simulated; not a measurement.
{"property": "capture of carriers at a defect's level", "host": "4H-SiC", "formula": "SiC", "space_group": "P6_3mc", "defect": "Ga on a site of Si", "symbol": "Ga_Si", "level": "(0/-1)", "lies_on": "the hexagonal site of Si", "series": ["Capture at the levels of Ga_Si in 4H-SiC", "Capture at the (0/-1) level of Ga_Si in 4H-SiC, alone and with a neighbouring defect", "Capture at the (0/-1) level of defects on a site of Si in 4H-SiC", "Capture at the (0/-1) level of Ga on a group-IV site, in several hosts"], "method": "Every value is calculated by DFT, and not measured, in our plane-wave PAW DFT code. Each is under its method's name: the screened hybrid HSE06; DD-r²SCAN, which is r²SCAN with a share of 1/ε∞ = 0.151 of unscreened exact exchange; the middle-range hybrid HISS; or plain r²SCAN, whose gap is too narrow. The cell has 160 sites, on r²SCAN's lattice, with a shifted 2×2×2 k-mesh and smooth cutoffs centred on 390 eV (HSE06, DD-r²SCAN, HISS and r²SCAN). Each charge's start came from a search of many sites, shapes and spins in r²SCAN and HSE06, on an earlier build. HSE06 relaxed those starts. To find two states that a downhill path joins, one charge's structure is then given the other charge and relaxed. Each method relaxed both states at those spins, and followed each along the line through the minima, with closed shells kept unpolarised. Lower electronic states were searched for at both minima's structures, and not at the other points. The points take a looser SCF tolerance than the default, which moved a test's energy by under 0.2 meV. Where the carrier leaves its orbital on the defect, the difference of the two curves is extended as a straight line. Levels have Kumagai and Oba's correction (Phys. Rev. B 89, 195205), and count from that method's own band edges. The ions beyond the cell are added, as a second vibration that a point charge displaces, to the relaxation energies, Huang–Rhys factors, light, barriers and cross-sections. Cross-sections follow Alkauskas, Yan and Van de Walle (Phys. Rev. B 90, 075202), on each method's anharmonic curves. All take HSE06's electron–phonon coupling with the bands within 26 meV of the edge, uncorrected for the cell's charge, and a point charge's Sommerfeld factor at HSE06's harmonic mean mass. That analysis is by our own code. There is no spin–orbit coupling, dispersion term, vibrational entropy or narrowing of the gap by vibrations.", "lab_check": {"result": "This kind missed most of the marks that were set before it was compared with measurements. Only its levels passed. The figures are HSE06's, mostly for Si, Ge and GaN, and no gate oxide or silicon nitride was checked.", "levels": "Passed in HSE06 and DD-r²SCAN, and missed in the other two. 55 of 57 were found, and missed by 0.13 eV on average (10% of the gap), and by up to 0.67. DD-r²SCAN's missed by 0.13, HISS's by 0.18 and r²SCAN's by 0.28. Differences within a host missed by 0.14 eV, which is 90% of their mean size, though those over 0.2 eV had the right sign in 93% of pairs. The only three in oxides (Ga₂O₃ and ZnO) were all about 0.4 eV too shallow (34 to 71% of their depth). HSE06's gaps of GaN and AlN are 8% too narrow, and the other hybrids' 5 to 16% too wide. Oxides' gaps may be further off.", "relaxation_energies": "Missed. 20 were too large by 0.17 eV on average (53% of the measured mean), as an offset and not a factor, and the other hybrids' were larger still. In GaN about 0.07 eV of that comes from how the measured ones are defined. Changes within a host were good to 28%, and those over 0.1 eV had the right sign in 96% of pairs. Ten phonon energies were 37% too low, largely as they leave out the ions beyond the cell.", "light": "Missed. All 16 energies were too low, by 0.45 eV on average (17%; DD-r²SCAN's missed by 12% and HISS's by 11%) and by up to 1.3 in ZnO, though changes over 0.2 eV within a host all had the right sign. Ten widths in GaN were within 11% on average, but their order was unreliable.", "cross_sections": "Missed badly. 30 of 44 got a value. The 16 that release under three times their relaxation energy were off by a median factor of 10, and by up to 10⁵. The other 14 were off by a median factor of about 6,000, and by up to 10¹⁰ or more, nearly all too low, as were all 7 at attractive centres.", "barriers": "Missed. The cross-sections' own had a value for only 11, which missed by 0.02 eV on average, or as much as their size. Of the 16 classical barriers on the curves, 8 were under 0.1 eV, and the rest were 0.12 to 2.3 eV. So a high barrier or a small cross-section here doesn't show that the real capture is slow."}, "known_error": "A random sample, of 69 levels of 25 defects, was repeated in HSE06 in a cell about twice as large, at one k-point. In gaps over 2 eV the levels moved by 0.3% of the gap on average, the relaxation energies by 1.5% of their mean and the barriers by 5% of theirs. In narrower gaps those were 1.3%, 7% and 27%, the last mostly in a few cases. Cross-sections typically moved under twofold, but at worst by over 10⁵ (in Ge). By the later, fuller set of those repeats, about one in nine distances between the minima, and one in seven Huang–Rhys factors, moved by 10% or more. Searching 26 crossings in all coordinates changed their barriers by about 20% of their mean, and lowered 5 by over 0.1 eV. In a small cell, VASP's HSE06 repeated 172 sums of the two relaxation energies to 0.3% of their mean in the wider gaps, and to 0.5% in the narrower. In one more it ended in another electronic state, and was 55% higher. A barrier that rests on an extended curve is rough. Searching 61 defects again, with three times the random moves, found a lower state at 7 of their 183 stable charges (4%).", "definitions": "Q is the mass-weighted distance along the straight line from the higher charge's minimum (x = 0) to the lower's (x = 1). A charge's relaxation energy is its energy at the other's structure above its own minimum. Its phonon energy is from the cell's curvature along Q about that minimum, and its Huang–Rhys factor counts the phonons in its relaxation. A barrier on the curves is the least classical energy at which the two states meet, with the carrier at its band's edge. Tunnelling or a crossing off the line can make a real activation energy far lower, and a repulsive centre's field adds to it. Marcus's is (released − λ)²/4λ, for the mean relaxation energy λ, where the two are within twofold. A capture is inverted if it releases more than the final charge's relaxation energy. Light's energies are vertical ones, between the level and that band's edge. They're given where they lie in the gap and both charges keep the carrier on the defect, and don't show that it glows. A width is at half height, for a Gaussian. It takes one vibration along the line for all those in the cell, and so is narrower than they would give wherever soft and stiff ones both take part. A cross-section is for direct capture by many phonons alone, into one final structure, and is the coefficient over √(3kT/m), with the density-of-states mass. It leaves out capture through excited or hydrogen-like states, other vibrations, Auger capture and light, so a real one can be far larger. The carrier is taken to be in its band, though many oxides trap holes by themselves. A host's atom between the sites, with an empty site beside it, has sometimes just swung aside by about 1 Å, with its bonds whole. A small v is a vacancy.", "band_gap_eV": {"HSE06": 3.14, "DD-r²SCAN": 3.5, "HISS": 3.68, "r²SCAN": 2.61}, "level_above_valence_band_eV": {"HSE06": 0.21, "DD-r²SCAN": 0.35, "HISS": 0.37}, "distance_between_the_minima_u½Å": {"HSE06": 0.75, "DD-r²SCAN": 0.81, "HISS": 1.19}, "longest_move_of_an_atom_Å": {"HSE06": 0.06, "DD-r²SCAN": 0.07, "HISS": 0.11}, "part_of_each_relaxation_energy_from_ions_beyond_the_cell_eV": 0.09, "states": [{"charge": 0, "net_spin_μB": 1, "structure_in_HSE06": "One Ga lies on a 4-fold site of Si, with 4 C at 1.98 to 2.11 Å.", "relaxation_is_a_rough_one_from_an_extended_curve_in": "HSE06, DD-r²SCAN and HISS", "relaxation_energy_eV": {"HSE06": 0.18, "DD-r²SCAN": 0.21, "HISS": 0.36}, "phonon_energy_meV": {"HSE06": 41, "DD-r²SCAN": 41, "HISS": 42}, "Huang_Rhys_factor": {"HSE06": 2.9, "DD-r²SCAN": 3.6, "HISS": 7.2}}, {"charge": -1, "net_spin_μB": 0, "structure_in_HSE06": "One Ga lies on a 4-fold site of Si, with 4 C at 2.00 Å.", "relaxation_energy_eV": {"HSE06": 0.31, "DD-r²SCAN": 0.34, "HISS": 0.55}, "phonon_energy_meV": {"HSE06": 58, "DD-r²SCAN": 58, "HISS": 56}, "Huang_Rhys_factor": {"HSE06": 4.4, "DD-r²SCAN": 5.0, "HISS": 9.0}}], "electron_capture": {"reaction": "Ga_Si(0) + e⁻ → Ga_Si(-1)", "centre": "neutral", "energy_released_eV": {"HSE06": 2.93, "DD-r²SCAN": 3.15, "HISS": 3.31}, "barrier_on_the_curves_eV": {"HSE06": "over 2.5", "DD-r²SCAN": "over 2.5", "HISS": "over 2.5"}, "Marcus's_barrier_eV": {"HSE06": "over 2.5", "DD-r²SCAN": "over 2.5", "HISS": "over 2.5"}, "emitted_light_eV": {"HSE06": 2.62, "DD-r²SCAN": 2.81, "HISS": 2.76}, "its_width_at_0_K_eV": {"HSE06": 0.38, "DD-r²SCAN": 0.4, "HISS": 0.46}, "doubts_on_the_cross_section": "In HSE06 the capture releases over three times its relaxation energy, where one vibration gives far too little, and other routes usually take over.", "direct_multiphonon_cross_section_at_300_K_cm²": {"HSE06": "under 1e-24", "DD-r²SCAN": "under 1e-24", "HISS": "under 1e-24"}, "in_HSE06": {"coupling_eV_per_u½Å": 0.014, "coupling_taken_at": "Ga_Si(0)", "Sommerfeld_factor_at_300_K": 1.0}}, "hole_capture": {"reaction": "Ga_Si(-1) + h⁺ → Ga_Si(0)", "centre": "attractive", "energy_released_eV": {"HSE06": 0.21, "DD-r²SCAN": 0.35, "HISS": 0.37}, "barrier_rests_on_an_extended_curve_in": "HSE06, DD-r²SCAN and HISS", "barrier_on_the_curves_eV": {"HSE06": 0.0, "DD-r²SCAN": 0.03, "HISS": 0.0}, "Marcus's_barrier_eV": {"HSE06": 0.0, "DD-r²SCAN": 0.01, "HISS": 0.0}, "absorbed_light_that_frees_the_carrier_eV": {"HSE06": 0.52, "DD-r²SCAN": 0.69, "HISS": 0.92}, "doubts_on_the_cross_section": "A value over 2.6e-14 cm² passes what s-wave scattering allows at 300 K, so it only shows that the capture is very fast.", "direct_multiphonon_cross_section_at_300_K_cm²": {"HSE06": 2e-12, "DD-r²SCAN": 1.4e-12, "HISS": 4e-12}, "its_range_among_the_hybrids_in_decades": 0.5, "in_HSE06": {"coupling_eV_per_u½Å": 0.21, "coupling_taken_at": "Ga_Si(0)", "Sommerfeld_factor_at_300_K": 13.0, "coefficient_at_300_K_cm³_per_s": 1.8e-05, "cross_section_cm²": {"150 K": 4e-12, "450 K": 1.3e-12}, "its_activation_energy_near_300_K_eV": -0.03}}, "agreement_between_methods": {"the_level_lies": {"in the gap's lower half": "HSE06, DD-r²SCAN and HISS"}, "the_lower_barrier_on_the_curves_is": {"the hole's": "HSE06, DD-r²SCAN and HISS"}, "the_electron's_capture_is": {"inverted": "HSE06, DD-r²SCAN and HISS"}, "the_hole's_capture_is": {"inverted": "HSE06, DD-r²SCAN and HISS"}, "range_of_λ_among_the_hybrids_as_percent_of_its_mean": 66}, "atoms_in_HSE06": {"orbital_that_takes_the_carrier": "By Löwdin's projections at x = 0.5 and one k-point, which can make like atoms differ, it has 22% on C4 (mostly p), 6% on Ga1 (mostly p), 6% on C3 (mostly p), 6% on C7 (mostly p) and 5% on C1 (mostly p), and 18% on the half of the atoms that is furthest from the defect.", "bonds_and_near_distances_that_change_most_Å_from_0_to_-1": ["C4–Ga1 2.114 → 1.997", "C2–Ga1 1.976 → 2.005", "Si1–C3 1.869 → 1.843", "C1–Si2 1.869 → 1.844", "C1–Ga1 1.976 → 1.999", "Si3–C4 1.864 → 1.843"], "columns": "atom | place at x = 0, in Å from the defect's middle | move to x = 1, in Å | moments at x = 0 and 1, in μB | Bader charges likewise", "nearest_atoms": ["Ga1 | 0.00 0.00 0.00 | 0.00 0.06 -0.02 | 0.07 0.00 | 1.31 1.33", "C1 | -1.63 -0.86 -0.70 | 0.00 -0.02 0.01 | 0.04 0.00 | -2.60 -2.66", "C2 | 0.00 0.07 1.98 | 0.00 -0.01 0.01 | 0.03 0.00 | -2.60 -2.66", "C3 | 1.64 -0.86 -0.70 | -0.01 -0.02 0.01 | 0.05 0.00 | -2.59 -2.66", "C4 | 0.00 1.99 -0.72 | 0.00 -0.05 0.02 | 0.27 0.00 | -2.42 -2.66", "Si1 | 1.55 -2.60 -0.03 | 0.00 0.00 -0.01 | 0.01 0.00 | 2.85 2.86", "Si2 | -1.55 -2.60 -0.03 | 0.00 0.00 0.00 | 0.01 0.00 | 2.85 2.86", "Si3 | -1.56 2.73 -0.01 | 0.03 0.01 -0.02 | 0.03 0.00 | 2.85 2.86", "Si4 | 0.00 1.83 -2.58 | 0.00 0.02 0.04 | 0.02 0.00 | 2.87 2.87", "C5 | -4.64 -0.83 -0.66 | 0.00 0.00 0.00 | 0.00 0.00 | -2.87 -2.87", "C6 | 4.64 -0.83 -0.66 | 0.00 0.00 0.00 | 0.00 0.00 | -2.86 -2.87", "C7 | -1.54 4.51 -0.66 | -0.01 0.00 0.00 | 0.05 0.00 | -2.81 -2.87", "C8 | 1.54 4.51 -0.66 | 0.01 0.01 0.00 | 0.04 0.00 | -2.82 -2.87"]}, "curves_in_HSE06": {"columns": "x | Q in u½Å | the cell's energy in eV above its own minimum, of Ga_Si(0) | of Ga_Si(-1). Brackets mark a point that the curve leaves out, as one charge's electrons are changing their state there or before it, and a dash one that wasn't obtained.", "points": ["-4.32 | -3.23 | 2.594 | 5.014", "-3.19 | -2.39 | 1.399 | 3.259", "-2.13 | -1.60 | 0.612 | 1.909", "-1.15 | -0.86 | 0.168 | 0.937", "0.00 | 0.00 | 0.000 | 0.216", "0.25 | 0.19 | 0.007 | 0.123", "0.50 | 0.37 | 0.026 | 0.056", "0.75 | 0.56 | 0.052 | 0.014", "1.00 | 0.75 | (0.061) | 0.000", "1.79 | 1.34 | (0.225) | 0.151", "2.56 | 1.92 | (0.697) | 0.622", "3.30 | 2.47 | (1.496) | 1.427", "4.02 | 3.01 | (2.696) | 2.636"]}, "host_crystal": {"primitive_cell_Å": ["3.0779 0.0000 0.0000", "-1.5390 2.6655 0.0000", "0.0000 0.0000 10.0772"], "supercell_matrix": [[0, 4, 0], [2, -1, -1], [-5, -2, 0]], "nearest_image_Å": 12.3, "means_over_directions_in_r²SCAN": {"optical_permittivity": 6.64, "static_permittivity": 10.0, "mean_longitudinal_optical_phonon_meV": 121}, "masses_of_one_band_and_valley_in_HSE06": {"electron": {"density_of_states": 0.35, "harmonic_mean": 0.34}, "hole": {"density_of_states": 1.6, "harmonic_mean": 0.68}}}, "notes_on_the_results": {"notes_with_values_in_HSE06_unless_they_name_another_method": ["In r²SCAN a carrier spread over the cell on relaxing, so there are no values."]}, "run_times": ["HSE06 relaxation and search for lower electronic states in our DFT code, 3 runs (160 atoms): 18 to 28 s each on one H200.", "HSE06 in our DFT code: both charges' relaxations, the points of both curves, and the searches for lower electronic states (160 atoms): 185 s on one H200.", "HSE06 relaxation of the perfect supercell, and band edges in the primitive cell, in our DFT code (160 atoms): 12 s on one H200.", "HSE06 electron–phonon couplings with the band edges in our DFT code (160 atoms): 88 s on one H200.", "DD-r²SCAN in our DFT code: both charges' relaxations, the points of both curves, and the searches for lower electronic states (160 atoms): 184 s on one H200.", "DD-r²SCAN relaxation of the perfect supercell, and band edges in the primitive cell, in our DFT code (160 atoms): 15 s on one H100.", "HISS in our DFT code: both charges' relaxations, the points of both curves, and the searches for lower electronic states (160 atoms): 190 s on one H200.", "HISS relaxation of the perfect supercell, and band edges in the primitive cell, in our DFT code (160 atoms): 33 s on one H200.", "r²SCAN in our DFT code: both charges' relaxations, the points of both curves, and the searches for lower electronic states (160 atoms): 610 s on 32 vCPUs (AMD EPYC).", "r²SCAN relaxation of the perfect supercell, and band edges in the primitive cell, in our DFT code (160 atoms): 17 s on 32 vCPUs (AMD EPYC)."]}